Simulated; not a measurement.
{"formula": "Rb2NbF6", "space_group": "P-3m1", "property": "band gap and magnetic moments under pressure", "method": {"name": "r²SCAN, from cells of slightly less and more volume with the shape and atoms relaxed, at 0 K", "program": "dft", "known_error": "In our tests of r²SCAN on nine mostly stiff crystals without moments, the gap's dE/d ln V was on average 1.0 eV from the measured one and its dE/dP 7 meV per GPa, though a soft crystal's error per GPa can be many times that, and those tests say nothing of a magnet's slopes."}, "notes": ["The remaining notes are on the crystal's structure and ground state.", "r²SCAN can choose the wrong magnetic order, or give one to a crystal that really has none."], "caution": "Some of these results are doubtful; see the notes after them.", "structure": {"cell": {"a": 6.148, "c": 4.616}, "sites": [["Rb", "2d", "1/3", "2/3", 0.297], ["Nb", "1a", 0, 0, 0], ["F", "6i", 0.1605, 0.8395, 0.7807]], "relaxed_in": "r²SCAN", "starting_structure": "a measured one from the Crystallography Open Database"}, "values": {"gap_slope_with_pressure_meV_per_GPa": -8.4, "gap_slope_with_log_volume_eV": 0.25, "least_direct_gap_slope_with_log_volume_eV": 0.1, "log_moment_slope_with_log_volume": 0.04, "hydrostatic_bulk_modulus_GPa": 30.1}, "ground_state": {"method": "r²SCAN", "program": "dft", "energy_above_hull_meV_per_atom": 0, "band_gap_eV": 0.89, "magnetic_order": "antiferromagnetic"}, "notes_on_the_results": {"notes": ["With 2% less and more volume (steps of 0.02 in ln V), and the shape and atoms relaxed, in the same magnetic order, the pressure changes by +0.64 and −0.56 GPa, which is a bulk modulus of 30.1 GPa. Each 1% of volume changes a by 0.30% and c by 0.41%.", "The r²SCAN gap changes by −5 meV when squeezed and by +5 meV when stretched, so dE/d ln V is 0.25 eV and dE/dP is −8.4 meV per GPa.", "The least direct gap changes by −2 meV when squeezed and by +2 meV when stretched, so its dE/d ln V is 0.10 eV and its dE/dP is −3.3 meV per GPa.", "The integral of the spin density's size, which is 0.12 μB per atom, changes by −0.08% when squeezed and by +0.07% when stretched, so d ln m/d ln V is 0.04.", "A slope of under 1 eV in the volume is within the method's error, so even its sign is unsure.", "The remaining notes are on the crystal's structure and ground state.", "Learned potentials relaxed some other structures of this formula and put them higher, and DFT didn't calculate them, so one may still be lower.", "Without a U, the gap in r²SCAN of a compound with moments on an open d shell can be several times too narrow."]}, "run_times": {"this_property": ["r²SCAN relaxation in a fixed cell, 5 runs (18 atoms, 144 k-points, spin-polarised): from 10 s (2 steps) to 20 s (4 steps) on 16 vCPUs (AMD EPYC), summing to 76 s.", "r²SCAN single point with band energies, 3 runs (18 atoms, 144 k-points, spin-polarised): from 9 s (bands at 15 k-points) to 13 s (bands at 36 k-points) on 16 vCPUs (AMD EPYC), summing to 33 s.", "Together these used 29 vCPU-minutes."]}}